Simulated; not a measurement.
{"formula": "CaLaIr2Al", "space_group": "Imm2", "property": "Mössbauer parameters", "of": {"nucleus": "193Ir"}, "method": {"name": "r²SCAN", "program": "dft", "known_error": "These runs use's own PAW data, which differ from the ground state's."}, "notes": ["Spin–orbit coupling is left out, which can move the gradients at and beside Ir. In our tests it moved some heavy elements' by next to nothing, and Bi's in Bi₂Se₃ by over half."], "structure": {"cell": {"a": 4.039, "b": 5.865, "c": 9.021}, "sites": [["Ca", "2a", 0, 0, 0], ["La", "2a", 0, 0, 0.3937], ["Ir", "4d", 0, 0.2572, 0.7018], ["Al", "2b", 0, 0.5, 0.2008]], "relaxed_in": "r²SCAN", "starting_structure": "a calculated one from the Open Quantum Materials Database"}, "values": {"sites": {"Ir": {"isomer_shift_mm_per_s": 1.37, "quadrupole_splitting_mm_per_s": -6.29, "Vzz_1e21_V_per_m2": -38.9, "asymmetry": 0.56, "Vzz_axis": "at 54° to its shortest bond (to Al)"}}}, "ground_state": {"method": "r²SCAN", "program": "dft", "energy_above_hull_meV_per_atom": 0, "magnetic_order": "none"}, "notes_on_the_results": {"notes": ["The parameters are for atoms at rest. Velocities are for the γ ray of 73 keV. The splitting has the sign of eQVzz, for the ground level's tabulated quadrupole moment Q of +751 mb (Stone, IAEA, INDC(NDS)-0833, 2021).", "By Löwdin's projections in the DFT code, Ir's d orbitals hold 8.20 electrons, and dxy + dx²−y² − (dxz + dyz)/2 − dz² is +0.10, with z along the axis of Vzz. These counts move charge from anions to cations, so they compare only between sites with like neighbours, and to about 0.03 electron. A positive imbalance makes Vzz more positive, but uneven p orbitals, which aren't counted, often outweigh it.", "The isomer shift is against Ir metal, from the density at the nucleus by a straight line that is fitted to the measured shifts of 7 sites. So few sites make the known error itself unsure, and five of them are complex ions, which we calculated in salts of our own choice."]}, "run_times": {"this_property": ["r²SCAN single point with electric field gradients (5 atoms, 3,645 k-points): 2.7 min on 4 vCPUs (Intel Xeon).", "r²SCAN single point with electric field gradients on a coarser k-mesh as a check (5 atoms, 1,728 k-points): 57 s on 4 vCPUs (Intel Xeon).", "r²SCAN single point (5 atoms, 864 k-points): 31 s on 4 vCPUs (AMD EPYC).", "Together these used 17 vCPU-minutes."]}}